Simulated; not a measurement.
{"formula": "AgMn(PO4)2", "space_group": "P-1", "property": "refractive index and optical absorption", "method": {"name": "r²SCAN+U by independent particles, moved to HSE06's gap, without excitons, local fields, phonons or spin–orbit coupling", "program": "dft", "known_error": "Our tests don't cover a spectrum that fails its checks."}, "notes": ["HSE06 can hold up moments and open a false gap in a compound that is really a metal, as many with one d electron or a mixed valence are.", "Coordinates of k are in the reciprocal axes of the conventional cell.", "The remaining notes are on the crystal's structure and ground state.", "r²SCAN+U can choose the wrong magnetic order, or give one to a crystal that really has none."], "caution": "Some of these results are doubtful; see the notes after them.", "structure": {"cell": {"a": 4.697, "b": 4.725, "c": 7.883, "alpha": 83.02, "beta": 83.57, "gamma": 60.62}, "sites": [["Ag", "1a", 0, 0, 0], ["Mn", "1h", 0.5, 0.5, 0.5], ["P", "2i", 0.1895, 0.1958, 0.2987], ["O", "2i", 0.1413, 0.5251, 0.6412], ["O", "2i", 0.2166, 0.8607, 0.3577], ["O", "2i", 0.2184, 0.2202, 0.1018], ["O", "2i", 0.4762, 0.2229, 0.3563]], "relaxed_in": "r²SCAN+U (U = 1.7 eV on Mn)", "starting_structure": "a calculated one from the Alexandria database"}, "values": {"refractive_index_at_589_nm": null, "onset_of_direct_absorption_at_1_per_μm_eV": null}, "ground_state": {"method": "r²SCAN+U", "program": "dft", "energy_above_hull_meV_per_atom": 72, "magnetic_order": "ferrimagnetic"}, "notes_on_the_results": {"notes": ["The unshifted direct gap is under 0.15 eV. The dipoles grow as one over that gap, and a shift doesn't shrink them, so the absorption near the edge can be far too high. So none of the figures in these notes is given as a value.", "Optical spectrum by independent particles, in the DFT code with r²SCAN+U, without excitons, local fields, phonons or spin–orbit coupling. Every transition is moved up by 0.81 eV, which makes the least direct gap 0.93 eV, as in HSE06. The band gap in HSE06 is 0.88 eV, and without phonons nothing is absorbed between the two.", "The transition across r²SCAN+U's least direct gap, at a point near k = (0.55, 0.37, −0.31), is weak: its Kane energy 2|p|²/m is 0.02 eV, as a mean over polarisations. No transition at that point up to 3.0 eV higher has a mean Kane energy of 1 eV. But absorption is strong just above that gap, from transitions at other k-points, so this one doesn't describe the edge, which is given no Kane energy.", "Averaged over polarisations, absorption reaches 1 per μm (10⁴ cm⁻¹) at 0.93 eV, which is 0.05 eV above the band gap of 0.88 eV, and 10 per μm at 0.96 eV. At 589 nm (2.10 eV) it is 15 per μm.", "Up to 8 eV, the mean ε₂, smoothed by 0.1 eV, has peaks of 11 at 1.5 eV, 3.5 at 5.0 eV and 1.8 at 6.8 eV.", "With the ions held, the mean permittivity is 7.31 in the static limit, for a long-wave index of 2.70 and a birefringence of 1.285. At 589 nm the mean refractive index is 0.54 (0.31 at 40° from c, 1.76 at 36° from b and 1.98 at 43° from a), with a birefringence of 1.670. That photon's energy lies above the direct gap, so the index there is the real part of a complex one, and can change fast with the wavelength. The mean index rises by 0.1983 from 656 to 486 nm, for an Abbe number of -2.3, which doesn't count, since the crystal absorbs at or near those wavelengths.", "Sunlight (AM1.5G) offers 52.1 mA/cm² above the band gap of 0.88 eV, of which a film 500 nm thick on a mirror, with no reflection at its front, absorbs 51.6. With only the radiative loss of a perfect absorber with that gap, the film's efficiency would be 28.1%.", "The shift exceeds the gap that it corrects, so the strength of the absorption near the edge is uncertain. In a magnet one shift for all transitions is crude, and those within an ion's own shell, which colour many such crystals, are missing.", "The remaining notes are on the crystal's structure and ground state.", "The crystal's relaxation moved far from the starting structure.", "The crystal's relaxation began in space group R-3 with 12 atoms in the primitive cell, and didn't keep that symmetry.", "The crystal has moments on Ag, which has no U, and in our tests on such compounds so narrow a gap in r²SCAN+U was typically a seventh of HSE06's."]}, "run_times": {"this_property": ["HSE06 single point with band energies, 4 runs (12 atoms, 60 k-points, spin-polarised): from 32 s to 36 s (both of those: bands at 9 k-points) on 16 vCPUs (AMD EPYC), summing to 2.3 min.", "PBEsol+U single point, 6 runs (12 atoms, 18 k-points, spin-polarised): 6 to 10 s each on 4 vCPUs (Intel Xeon), summing to 47 s.", "PBEsol+U search for the lowest filling of the orbitals (12 atoms, 18 k-points, spin-polarised, light settings): 9 s on 4 vCPUs (Intel Xeon).", "r²SCAN+U single point with independent-particle optics (12 atoms, 660 k-points, 330-point k-mesh for the optics, 87 bands, k·p interpolation between the k-points, spin-polarised): 60 s on 16 vCPUs (AMD EPYC).", "r²SCAN+U single point with independent-particle optics (12 atoms, 660 k-points, 1 k-point for the optics, 20 empty bands, spin-polarised): 1.8 min on 16 vCPUs (AMD EPYC).", "Together these used 84 vCPU-minutes."]}}